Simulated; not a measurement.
{"formula": "HgAsP", "space_group": "R3m", "property": "lattice thermal conductivity", "of": {"temperature_K": 300}, "method": {"name": "the phonons' Boltzmann equation with three-phonon, four-phonon and isotope scattering, and wave-like tunnelling between branches, on forces from r²SCAN+rVV10", "program": "The DFT code, phono3py 4.13 and FourPhonon 1.3, with our own scripts for the force constants", "known_error": "In our tests near 300 K, some in PBEsol, crystals that were too anharmonic for this method or had imaginary modes came out at 0.3 to 4 times the measured value."}, "notes": ["As and P are ordered here on sites with like surroundings, over which a real sample may mix them at random. The conductivity is the ordered model's. Scattering by disorder is left out, so the disordered alloy's may be several times lower, above all where it mixes unlike masses.", "Wavevectors q are in the reciprocal axes of the conventional cell.", "The values leave out spin–orbit coupling.", "The remaining notes are on the crystal's structure and ground state.", "Without spin–orbit coupling, a narrow gap in r²SCAN+rVV10 of a compound of Sb, Te, Hg or Tl can be too wide as well as too narrow."], "caution": "Some of these results are doubtful; see the notes after them.", "structure": {"cell": {"a": 3.413, "c": 22.104}, "sites": [["Hg", "3a", 0, 0, 0], ["As", "3a", 0, 0, 0.1948], ["P", "3a", 0, 0, 0.4689]], "relaxed_in": "r²SCAN+rVV10", "starting_structure": "a calculated one from the Alexandria database"}, "values": {"conductivity_W_per_m_K": null}, "ground_state": {"method": "r²SCAN+rVV10", "program": "dft", "energy_above_hull_meV_per_atom": 63, "magnetic_order": "none"}, "notes_on_the_results": {"notes": ["The conductivity isn't settled, since at 300 K the calculated widths of its phonons are on average 30.0% of their frequencies, counting none as over 100%, and we trust this perturbation theory only up to 8%. Without four-phonon scattering, whose calculated rates are unsure once they are so high, the mean width would be 19.1%. The fitted force constants give no imaginary phonon.", "The solution itself came to 3.66 W/(m K), as a mean over directions. That and the figures below may be far off, and count as no values. In our tests, crystals that were too anharmonic mostly came out at 0.4 to 0.9 times their measured conductivities, but CuI at 4 times. The force constants were fitted to the forces in 128 randomly displaced supercells, with Born charges found by perturbation theory with r²SCAN.", "By direction, the solution came to 5.43 W/(m K) in the plane of a and b, and 0.12 along c. The lowest isn't settled, since much of it is tunnelling between modes, which this method overestimates across weakly bound layers or chains.", "The heat capacity is 1.55 MJ/(m³ K). In displacements as large as classical thermal motion's, the cubic forces are 17% of the harmonic ones. The strongest bonds set that figure, which says little of a loosely held atom. Over all the modes, most of which carry little heat, the phonons' widths are on average 30.0% of their frequencies, and would be 19.1% without four-phonon scattering. Four-phonon collisions make 22% of the scattering of those that carry the heat.", "Half of the heat is carried by phonons below 108 cm⁻¹, and nine tenths below 322, in a spectrum that reaches 421 and whose widest gap runs from 167 to 312. Half is carried by free paths of over 16 nm, in modes that hold 5.5% of the heat capacity. Half is carried by phonons that are faster than 2.6 km/s, and half by those that live longer than 5.9 ps. These medians follow whichever modes still carry the heat, so more scattering can raise them.", "By frequency, 35% of the heat is carried below 100 cm⁻¹, and from there, in steps of 50 cm⁻¹, the shares are 50, 5, 0, 0, 4 and 6%. By branch, counted from the lowest at each wavevector, the first 6 carry 0, 0, 0, 6, 39 and 43%, and the other 3 together 11%.", "These are the 8 modes with the largest shares of the heat on this mesh of 5,625 wavevectors, each with its number of equivalent wavevectors, its frequency, speed and lifetime, and their joint share: branch 6 at q = (1/25, 3/25, 1), ×12, 96 cm⁻¹, 4.6 km/s, 6.7 ps, 0.5%; branch 6 at q = (3/25, 1/25, 0), ×12, 95 cm⁻¹, 4.6 km/s, 6.5 ps, 0.5%; branch 6 at q = (1/25, 3/25, 4/3), ×12, 96 cm⁻¹, 4.5 km/s, 6.7 ps, 0.5%; branch 6 at q = (3/25, 1/25, 1/3), ×12, 95 cm⁻¹, 4.6 km/s, 6.5 ps, 0.5%; branch 6 at q = (3/25, 1/25, 4/3), ×12, 95 cm⁻¹, 4.5 km/s, 6.6 ps, 0.5%; branch 6 at q = (1/25, 3/25, 1/3), ×12, 95 cm⁻¹, 4.6 km/s, 6.0 ps, 0.5%; branch 6 at q = (1/25, 3/25, 2/3), ×12, 96 cm⁻¹, 4.6 km/s, 5.9 ps, 0.5%; branch 6 at q = (2/25, 2/25, 1/3), ×12, 91 cm⁻¹, 4.5 km/s, 6.1 ps, 0.5%. The modes nearest Γ also stand for the longer waves that the mesh misses, so their shares, and those of the lowest frequencies, depend on the mesh. The four-phonon rates are sampled at random, so the lifetime and share of a mode that is scattered mostly that way can be far off.", "It would be 34% higher without four-phonon scattering, the same with one isotope of each element, and 5% lower by relaxation times, which treat every collision as resisting the flow. Tunnelling between modes gives 1% of it, or 0.05 W/(m K), which is left out of the shares of the heat above. In grains of 100 nm, whose walls scatter every phonon, it is 3.20 W/(m K), or 87% as much. Of the heat in those grains, tunnelling aside, half is carried below 111 cm⁻¹ and nine tenths below 330, and the lowest three branches carry 1%.", "By the fitted force constants, the lowest optical mode at Γ is 21 cm⁻¹, moving the atoms mostly perpendicular to c, with 46% of its kinetic energy on As, 35% on Hg and 19% on P; and the lowest mode of the waves that double the cell, at q = (0, 0, 3/2), is 13 cm⁻¹, moving the atoms mostly perpendicular to c, with 86% of its kinetic energy on Hg. Under 40 cm⁻¹ the fit can be off by tens of cm⁻¹, and can hide a weak instability. A mode can be low because its atoms are heavy, so these shares needn't show which atom is held most loosely.", "At 300 K its phonons are strongly damped. Heat then also shifts their frequencies, which is left out, and can change the value by a third or more.", "A separate calculation of its harmonic spectrum, by frozen waves, found no imaginary mode at its own wavevectors.", "The remaining notes are on the crystal's structure and ground state.", "The crystal's relaxation began in space group Cm with 3 atoms in the primitive cell, and ended within 0.03 Å of the higher symmetry of space group R3m."]}, "run_times": {"this_property": ["Drawing of randomly displaced supercells: 1 s on 4 vCPUs (AMD EPYC).", "r²SCAN+rVV10 single point, 89 runs: from 7 s (18 atoms, 12 k-points) to 73 s (30 atoms, 2×2×2 k-mesh) on 4 vCPUs, summing to 30 min.", "r²SCAN+rVV10 single point, 2 runs (30 atoms): 3 s (24 k-points) and 3 s (3×3×3 k-mesh) on one H100 GPU.", "r²SCAN+rVV10 single point, 41 runs: from 6 s (24 atoms, 18 k-points) to 26 s (30 atoms, 10 k-points) on 16 vCPUs, summing to 9.1 min.", "r²SCAN DFPT permittivity and Born charges with their ground state (3 atoms, 288 k-points, 15×15×15 k-mesh for the density and further k-points of its own for the field's response): 9.5 min on 4 vCPUs (AMD EPYC 7R43).", "phono3py and FourPhonon, phonon Boltzmann transport with three-phonon scattering and randomly sampled four-phonon processes, after a fit of force constants to given forces (3 atoms, 5,625 three-phonon q-points): 4.2 min on 16 vCPUs (AMD EPYC).", "Together these used 6.2 vCPU-hours and 6 s of an H100."]}}